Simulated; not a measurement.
{"formula": "AcAlMoO6", "space_group": "P312", "property": "Bader charges", "method": {"name": "r²SCAN, with Bader's analysis of the density", "program": "our DFT code", "known_error": "In our tests on over 100 crystals, our DFT code's and VASP's mean charges of an element differed by 0.01 e in the median, and by about 0.3 e at most, in perchlorates, where our DFT code's match a calculation with all the electrons."}, "notes": ["A Bader charge is not an oxidation state: in a salt it's usually smaller, and in an alloy it also counts how the atoms share the space.", "Our own script averages the atoms' charges, and gives any maximum of the density on a bond between two like atoms of a non-metal or metalloid to those atoms.", "The values leave out spin–orbit coupling.", "The remaining notes are on the crystal's structure and ground state.", "The gap in r²SCAN is typically 20 to 30% too narrow, by our tests."], "structure": {"cell": {"a": 5.087, "c": 5.333}, "sites": [["Al", "1a", 0, 0, 0], ["Ac", "1d", "1/3", "2/3", 0.5], ["Mo", "1e", "2/3", "1/3", 0], ["O", "6l", 0.3315, 0.0544, 0.798]], "relaxed_in": "r²SCAN", "starting_structure": "a calculated one from the Alexandria database"}, "values": {"mean_charges_e": {"Al": 2.59, "Ac": 2.43, "Mo": 2.89, "O": -1.32}, "mean_basin_volumes_Å3": {"Al": 3.2, "Ac": 22.2, "Mo": 8.4, "O": 14.3}}, "ground_state": {"method": "r²SCAN", "program": "our DFT code", "energy_above_hull_meV_per_atom": 53, "magnetic_order": "none"}, "run_times": {"this_property": ["Our DFT code, r²SCAN single point with Bader charges (9 atoms, 448 k-points): 30 s on 4 vCPUs (Intel Xeon)."]}}